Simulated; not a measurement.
{"formula": "Sc2AgAl", "space_group": "P4/mmm", "property": "Bader charges", "method": {"name": "r²SCAN, with Bader's analysis of the density", "program": "our DFT code", "known_error": "In our tests on over 100 crystals, our DFT code's and VASP's mean charges of an element differed by 0.01 e in the median, and by about 0.3 e at most, in perchlorates, where our DFT code's match a calculation with all the electrons."}, "notes": ["A Bader charge is not an oxidation state: in a salt it's usually smaller, and in an alloy it also counts how the atoms share the space.", "Our own script averages the atoms' charges, and gives any maximum of the density on a bond between two like atoms of a non-metal or metalloid to those atoms.", "Electrons between the atoms, as in an electride, count as an atom's unless the density has a maximum there."], "values": {"mean_charges_e": {"Sc": 1.43, "Ag": -1.44, "Al": -1.42}, "mean_basin_volumes_Å3": {"Sc": 12.4, "Ag": 26.6, "Al": 27.4}}, "structure": {"cell": {"a": 3.324, "c": 7.136}, "sites": [["Sc", "2g", 0, 0, 0.2485], ["Ag", "1c", 0.5, 0.5, 0], ["Al", "1d", 0.5, 0.5, 0.5]], "relaxed_in": "r²SCAN", "starting_structure": "a calculated one from the Alexandria database"}, "ground_state": {"method": "r²SCAN", "program": "our DFT code", "energy_above_hull_meV_per_atom": 2, "magnetic_order": "none"}, "run_times": {"this_property": ["Our DFT code, r²SCAN single point with Bader charges (4 atoms, 2,700 k-points): 13 s on 4 vCPUs (AMD EPYC)."]}}